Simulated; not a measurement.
{"formula": "C32H24N2O8Rh2", "space_group": "C2/m", "property": "band gap", "method": {"name": "HSE06, without phonons or spin–orbit coupling, but for the values that name the coupling", "program": "dft", "known_error": "In our tests on 13 compounds of Ru, Rh or Os without moments, to which it gave under 2.3 eV, HSE06's gap was always wider than the measured one, by 0.35 eV on average."}, "notes": ["If this gap lies between the filled and the empty d levels of Rh, excitations within that shell can absorb light far below it.", "Coordinates of k are in the reciprocal axes of the conventional cell."], "values": {"band_gap_eV": 2.88, "gap_type": "direct", "valence_top_at": "zone-boundary point k = (1, 0, 0)", "conduction_bottom_at": "zone-boundary point k = (1, 0, 0)", "least_direct_gap_eV": 2.88, "band_gap_with_spin_orbit_eV": 2.82}, "structure": {"cell": {"a": 16.871, "b": 9.508, "c": 11.968, "beta": 125.39}, "sites": [["N", "4g", 0, 0.1456, 0], ["H", "4i", 0.0581, 0, 0.2996], ["H", "4i", 0.3211, 0, 0.2232], ["H", "8j", 0.0321, 0.2257, 0.7679], ["H", "8j", 0.1197, 0.275, 0.4251], ["H", "8j", 0.1488, 0.133, 0.1434], ["H", "8j", 0.1607, 0.2741, 0.6597], ["H", "8j", 0.2104, 0.2248, 0.8835], ["Rh", "4g", 0, 0.374, 0], ["C", "4i", 0.0203, 0, 0.754], ["C", "4i", 0.2207, 0, 0.8867], ["C", "4i", 0.3254, 0, 0.9423], ["C", "4i", 0.3378, 0, 0.3256], ["C", "4i", 0.3849, 0, 0.5905], ["C", "4i", 0.4194, 0, 0.7362], ["C", "8j", 0.0825, 0.0727, 0.0795], ["C", "8j", 0.0705, 0.127, 0.7898], ["C", "8j", 0.1286, 0.373, 0.4771], ["C", "8j", 0.1518, 0.3732, 0.6089], ["C", "8j", 0.1704, 0.1269, 0.8561], ["O", "8j", 0.0654, 0.3813, 0.2059], ["O", "8j", 0.134, 0.3811, 0.0379]], "relaxed_in": "r²SCAN+rVV10", "starting_structure": "a measured one from the Crystallography Open Database"}, "ground_state": {"method": "r²SCAN+rVV10", "program": "dft", "energy_above_hull_meV_per_atom": 210, "band_gap_eV": 1.66, "magnetic_order": "none"}, "notes_on_the_results": {"notes": ["The valence bands are as high at the zone-boundary point k = (0, 0, 0.5), to within 0.01 eV.", "The gap with spin–orbit coupling is HSE06's, less the 0.06 eV that the coupling takes from the gap in r²SCAN on this structure.", "The remaining notes are on the crystal's structure and ground state.", "Its volume ends 6% smaller than in the measured structure from which it began. The calculation leaves out thermal and zero-point expansion."]}, "run_times": {"this_property": ["HSE06 single point with band energies (68 atoms, 16 k-points, bands at 4 k-points): 49 s on 32 vCPUs (AMD EPYC).", "r²SCAN single point, 2 runs (68 atoms): 10 s (16 k-points) and 16 s (60 k-points) on 16 vCPUs (AMD EPYC).", "r²SCAN single point with band energies, 2 runs (68 atoms, 16 k-points): 18 s (bands at 20 k-points) and 25 s (bands at 52 k-points) on 16 vCPUs (AMD EPYC).", "r²SCAN+SOC single point with band energies (68 atoms, 16 k-points, with a search for the band edges over many further k-points): 44 s on 16 vCPUs (AMD EPYC).", "Together these used 56 vCPU-minutes.", "Of these, the runs added for a study of the band edges with spin–orbit coupling (methods run: r²SCAN, r²SCAN+SOC) used 30 vCPU-minutes.", "A calculation may also rest on runs that weren't added for it."]}}